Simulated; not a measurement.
{"formula": "La2Hf2O5Te2", "space_group": "I4/mmm", "property": "orbital make-up of the electronic states", "method": {"name": "r²SCAN+rVV10, with Löwdin's projections of the states", "program": "our DFT code", "known_error": "In our tests on 61 crystals, our DFT code and VASP agreed within 0.05 eV on a centre and 1 point on a share nine times in ten, but another choice of orbitals often changes a share by 10 to 60% of itself, and typically moves a centre by 0.1 eV, or by 0.3 for an early metal's d and 0.7 for a metal's p."}, "notes": ["Our DFT code projects the states on free atoms' orbitals, made orthogonal by Löwdin's method, and our own script averages over energy, so counts and shares are approximate.", "A shell's centre is the mean energy of the middle 80% of its filled states, over all its element's atoms, and its marks are the means around their 10% and 90% points. Its count includes its share of the bonds, so a formally empty shell has one too.", "What a shell has below the lowest energy that is counted, as in the 2s bands of N, O and F, is left out, so its count can be short.", "Energies are from the valence-band top, and states are counted down to −12 eV, or −17 for Te 5s. A shell may have gaps between its marks, so its centre is a mean and needn't be a level. Weight in a distant band can pull a mark far out, and the centre too.", "The shares of the highest filled and the lowest empty state are means over any states that are degenerate with them. Those within 0.3 eV can differ, since a flatter band nearby can outweigh that state.", "The rest of the states lies in shells that aren't named, such as most elements' outer s, or in no orbital, as between the atoms. Most metals' empty p shells aren't projected on, so their neighbours' counts and shares take in part of that weight.", "The d shell of La is wide enough to take in part of the neighbours' states, so its weight in the filled states can be too high.", "The f shell of La is empty in the free atom, so its count is mixed in from other states, and its weight in the filled states depends much on the projection.", "r²SCAN puts the empty f levels of La too low, so their share of the lowest empty states can be too high.", "These states are calculated without spin–orbit coupling, which would split Hf 5d and Te 5p.", "The remaining notes are on the crystal's structure and ground state.", "The gap in r²SCAN+rVV10 is typically 20 to 30% too narrow, by our tests.", "With spin–orbit coupling a gap in r²SCAN+rVV10 is usually too narrow, so it needn't be nearer the real one than the gap without."], "values": {"filled_shells": {"La 5d": {"electrons_per_atom": 1.6, "centre_eV": -3.51, "lower_mark_eV": -8.5, "upper_mark_eV": -1.0}, "La 4f": {"electrons_per_atom": 0.2, "centre_eV": -2.41, "lower_mark_eV": -5.5, "upper_mark_eV": -0.7}, "Hf 5d": {"electrons_per_atom": 1.7, "centre_eV": -5.53, "lower_mark_eV": -6.3, "upper_mark_eV": -3.9}, "O 2p": {"electrons_per_atom": 4.9, "centre_eV": -4.83, "lower_mark_eV": -6.3, "upper_mark_eV": -3.6}, "Te 5s": {"electrons_per_atom": 1.7, "centre_eV": -10.18, "lower_mark_eV": -10.7, "upper_mark_eV": -8.7}, "Te 5p": {"electrons_per_atom": 4.4, "centre_eV": -1.72, "lower_mark_eV": -3.1, "upper_mark_eV": -0.7}}, "shares_within_0.3_eV_of_the_valence_band_top_percent": {"Te 5p": 74, "La 5d": 12, "La 4f": 6, "O 2p": 4, "the rest": 3}, "shares_within_0.3_eV_of_the_conduction_band_bottom_percent": {"Hf 5d": 44, "La 5d": 31, "La 4f": 17, "O 2p": 3, "Te 5p": 1, "the rest": 4}, "shares_of_the_highest_filled_state_percent": {"Te 5p": 78, "La 5d": 9, "La 4f": 6, "O 2p": 4, "the rest": 3}, "shares_of_the_lowest_empty_state_percent": {"La 5d": 58, "La 4f": 26, "O 2p": 5, "Hf 5d": 1, "the rest": 10}}, "structure": {"cell": {"a": 4.088, "c": 26.786}, "sites": [["La", "4e", 0, 0, 0.3509], ["Hf", "4e", 0, 0, 0.0719], ["O", "2a", 0, 0, 0], ["O", "8g", 0, 0.5, 0.0897], ["Te", "4e", 0, 0, 0.1998]], "relaxed_in": "r²SCAN+rVV10", "starting_structure": "a calculated one from the Alexandria database"}, "ground_state": {"method": "r²SCAN+rVV10", "program": "our DFT code", "energy_above_hull_meV_per_atom": 104, "magnetic_order": "none"}, "run_times": {"this_property": ["Our DFT code, r²SCAN+rVV10 single point with density of states (11 atoms, 6×6×6 k-mesh, 14×14×14 k-mesh for the density of states): 32 s on 16 vCPUs (AMD EPYC)."]}}